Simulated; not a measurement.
{"formula": "ZnGa2Al9", "space_group": "P4/mmm", "property": "plasma frequency and Fermi velocity", "method": {"name": "r²SCAN", "program": "The DFT code and BoltzTraP2 26.3.1", "known_error": "In our tests on 28 metals, its plasma frequencies missed the measured ones by 13% in the median and were mostly too high, most of all in the magnets Fe and FeSn, at 1.7 and 2.6 times the measured."}, "notes": ["BoltzTraP2 interpolated the bands from 12716 irreducible k-points. The sums over the Fermi surface are at 300 K, without spin–orbit coupling. The plasma frequency is Drude's, unscreened. All electrons are taken to have one mean free path λ, which isn't calculated. Correlations that make electrons heavier are left out."], "structure": {"cell": {"a": 3.999, "c": 11.968}, "sites": [["Zn", "1a", 0, 0, 0], ["Ga", "2g", 0, 0, 0.3334], ["Al", "1c", 0.5, 0.5, 0], ["Al", "2e", 0, 0.5, 0.5], ["Al", "2h", 0.5, 0.5, 0.3328], ["Al", "4i", 0, 0.5, 0.1641]], "relaxed_in": "r²SCAN", "starting_structure": "a calculated one from the Alexandria database"}, "values": {"plasma_frequency_eV": 10.89, "rms_fermi_velocity_1e5_m_per_s": 14.4, "resistivity_times_mean_free_path_1e-16_ohm_m2": 6.28, "lowest_plasma_frequency_eV": 10.6, "highest_plasma_frequency_eV": 11.04, "resistivity_times_mean_free_path_along_best_axis_1e-16_ohm_m2": 6.08, "resistivity_times_mean_free_path_along_worst_axis_1e-16_ohm_m2": 6.73}, "ground_state": {"method": "r²SCAN", "program": "dft", "energy_above_hull_meV_per_atom": 52, "magnetic_order": "none"}, "notes_on_the_results": {"notes": ["The plasma frequency is 11.04 eV in the ab plane and 10.60 along c, with a root mean square of 10.89. On their own k-mesh, these sums have 0.35 states per eV and atom at the Fermi level.", "The resistivity times λ is 6.08 × 10⁻¹⁶ Ω m² in the ab plane and 6.73 along c, with a harmonic mean of 6.28."]}, "run_times": {"this_property": ["r²SCAN single point with band energies (12 atoms, 256 k-points, bands at 50 k-points): 12 s on 4 vCPUs (AMD EPYC).", "r²SCAN single point with band energies, 23 runs (12 atoms, 256 k-points): from 7 s (bands at 126 k-points) to 24 s (bands at 1,536 k-points) on 16 vCPUs (AMD EPYC), summing to 6.1 min.", "BoltzTraP2, band interpolation and Boltzmann transport, 5 runs (12 atoms): from 21 s (8 bands, 50 irreducible k-points) to 37 s (11 bands, 1,734 irreducible k-points) on 4 vCPUs (Intel Xeon), summing to 2.2 min.", "BoltzTraP2, band interpolation and Boltzmann transport, 2 runs (12 atoms, 11 bands): 1.9 min (4,608 irreducible k-points) and 23 min (12,716 irreducible k-points) on 32 vCPUs.", "Together these used 15 vCPU-hours."]}}